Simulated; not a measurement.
{"formula": "Pb5Zr4TiO15", "space_group": "Cm", "property": "spontaneous polarisation and its reversal", "method": {"name": "r²SCAN, by the Berry phase along a path from a relaxed non-polar structure, at 0 K", "program": "The DFT code, with our own scripts for that structure, the path, the branch and the barrier", "known_error": "In our tests on 22 ferroelectric phases, the polarisation at 0 K was typically 28% from the one measured at finite temperature and usually too high, by half or more in all five with barriers under 5 meV per atom. At worst it was 6.6 times the measured one in SrBi₂Ta₂O₉ and 3.5 times in Sn₂P₂S₆, or 1.9 and 2.3 times other published values, which we took up only after seeing those misses. No measurement tests the barrier or the field."}, "notes": ["The polarisation is the change from the reference, a non-polar structure halfway to the reversed crystal, on the one branch that the Berry phase follows over 7 points of a path from there to the crystal, which are interpolated and not relaxed. It is the charge that this route carries, and one that moves other atoms, or turns whole molecules, can give another size or the opposite sign.", "The components add as vectors along the cell's oblique axes, and so aren't projections.", "The reference was relaxed with its symmetry held, and is given with its own axes, origin and order of sites.", "The shifts of the crystal's sites run from the reference to the crystal, and are measured from the mean of the O atoms.", "The ideal field comes from the path's steepest slope of the energy against the polarisation, with the whole crystal turning over at once. Real crystals switch at far lower fields, by moving the walls between domains, if they don't break down first.", "Where a cation has a lone pair, as Pb, Bi and Sn can, r²SCAN can greatly overstate the polar distortion, as it did in PbTiO₃ and Sn₂P₂S₆.", "The values leave out spin–orbit coupling.", "The remaining notes are on the crystal's structure and ground state.", "In a wide-gap oxide of Ti, V, Nb, Ta, Mo or W, the gap in r²SCAN is typically 0 to 15% below the measured edge of absorption, by our tests.", "With spin–orbit coupling a gap in r²SCAN is usually too narrow, so it needn't be nearer the real one than the gap without."], "caution": "Some of these results are doubtful; see the notes after them.", "values": {"spontaneous_polarisation_μC_per_cm2": 80.5, "switching_barrier_upper_bound_meV_per_atom": 36.7, "polar_well_depth_upper_bound_meV_per_atom": 35.3, "ideal_switching_field_upper_bound_MV_per_cm": 14.4, "its_components_along_the_axes_μC_per_cm2": {"a": 70.2, "c": -38.5}, "quanta_between_branches_μC_per_cm2": {"a": 26.6, "c": 91.7}, "shifts_along_the_polarisation_Å": {"Pb1": 0.64, "Pb2": 1.02, "Pb3": 0.26, "Pb4": 0.95, "Pb5": 0.28, "Zr1": 0.17, "Zr2": 0.33, "Zr3": 0.24, "Zr4": 0.27, "Ti": 0.37, "O1": 0.08, "O2": -0.01, "O3": -0.13, "O4": 0.15, "O5": -0.16, "O6": 0.0, "O7": 0.1, "O8": -0.1, "O9": -0.08, "O10": 0.12}, "reference_band_gap_eV": 1.91, "reference_energy_above_the_crystal_meV_per_atom": 35.3, "reference_structure": {"space_group": "C2/m", "cell": {"a": 5.901, "b": 5.832, "c": 20.539, "beta": 90.31}, "sites": [["Pb", "2a", 0, 0, 0], ["Pb", "4i", 0.0604, 0, 0.408], ["Pb", "4i", 0.0708, 0, 0.2042], ["Zr", "4i", 0.4854, 0, 0.6951], ["Zr", "4i", 0.4946, 0, 0.8994], ["Ti", "2d", 0, 0.5, 0.5], ["O", "2b", 0, 0.5, 0], ["O", "4f", 0.25, 0.25, 0.5], ["O", "4i", 0.4696, 0, 0.2037], ["O", "4i", 0.4791, 0, 0.4074], ["O", "8j", 0.2307, 0.2334, 0.3052], ["O", "8j", 0.2319, 0.2373, 0.1004]]}}, "structure": {"cell": {"a": 5.959, "b": 5.865, "c": 20.567, "beta": 90.74}, "sites": [["Pb", "2a", 0, 0, 0], ["Pb", "2a", 0.0004, 0, 0.204], ["Pb", "2a", -0.0019, 0, 0.7963], ["Pb", "2a", -0.0017, 0, 0.408], ["Pb", "2a", 0.9945, 0, 0.5936], ["Zr", "2a", 0.4425, 0, 0.704], ["Zr", "2a", 0.4457, 0, 0.315], ["Zr", "2a", 0.4443, 0, 0.9077], ["Zr", "2a", 0.4455, 0, 0.1115], ["Ti", "2a", 0.468, 0, 0.5099], ["O", "2a", 0.3956, 0, 0.6049], ["O", "2a", 0.4003, 0, 0.0126], ["O", "2a", 0.4, 0, 0.421], ["O", "2a", 0.3993, 0, 0.8088], ["O", "2a", 0.402, 0, 0.2165], ["O", "4b", 0.1554, 0.2525, 0.5147], ["O", "4b", 0.1613, 0.2368, 0.7122], ["O", "4b", 0.1637, 0.2364, 0.1196], ["O", "4b", 0.1655, 0.2375, 0.3231], ["O", "4b", 0.1624, 0.2363, 0.9157]], "relaxed_in": "r²SCAN", "starting_structure": "a calculated one from the Materials Project"}, "ground_state": {"method": "r²SCAN", "program": "dft", "energy_above_hull_meV_per_atom": 34, "magnetic_order": "none"}, "notes_on_the_results": {"notes": ["The path has a hump, 68% of the way from the crystal to the reference. It may be far smaller or absent on a better path, and another route could be easier. Without the hump, the barrier would be the reference's own height.", "The path has a gap at every point that was calculated.", "The search went on to far references, which take a large shear, or a shift of over 1.2 Å for some atom or 0.56 Å as a root mean square, but any that DFT was given couldn't be relaxed, or changed too far as it relaxed."]}, "run_times": {"this_property": ["r²SCAN relaxation, 3 runs (25 atoms): from 16 s (24 k-points, 5 steps) to 55 s (30 k-points, 25 steps) on 16 vCPUs (AMD EPYC), summing to 1.8 min.", "r²SCAN single point, 2 runs (25 atoms): 14 s (128 k-points) and 28 s (112 k-points) on 16 vCPUs (AMD EPYC).", "r²SCAN single point with band energies, 2 runs (25 atoms, 32 k-points): 11 s (bands at 28 k-points) and 13 s (bands at 61 k-points) on 16 vCPUs (AMD EPYC).", "r²SCAN single point with Berry-phase polarisation, 7 runs (25 atoms, 98 k-points): 61 s to 2.1 min each on 16 vCPUs (AMD EPYC), summing to 9.6 min.", "Together these used 3.3 vCPU-hours."]}}